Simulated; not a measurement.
{"formula": "AgHgGe2O6", "space_group": "C2/c", "property": "orbital make-up of the electronic states", "method": {"name": "r²SCAN, with Löwdin's projections of the states", "program": "our DFT code", "known_error": "In our tests on 61 crystals, our DFT code and VASP agreed within 0.05 eV on a centre and 1 point on a share nine times in ten, but another choice of orbitals often changes a share by 10 to 60% of itself, and typically moves a centre by 0.1 eV, or by 0.3 for an early metal's d and 0.7 for a metal's p."}, "notes": ["Our DFT code projects the states on free atoms' orbitals, made orthogonal by Löwdin's method, and our own script averages over energy, so counts and shares are approximate.", "A shell's centre is the mean energy of the middle 80% of its filled states, over all its element's atoms, and its marks are the means around their 10% and 90% points. Its count includes its share of the bonds, so a formally empty shell has one too.", "What a shell has below the lowest energy that is counted, as in the 2s bands of N, O and F, is left out, so its count can be short.", "Energies are from the valence-band top, and states are counted down to −12 eV, or −17 for Hg 5d and Ge 4s. A shell may have gaps between its marks, so its centre is a mean and needn't be a level. Weight in a distant band can pull a mark far out, and the centre too.", "The shares of the highest filled and the lowest empty state are means over any states that are degenerate with them. Those within 0.3 eV can differ, since a flatter band nearby can outweigh that state.", "The rest of the states lies in shells that aren't named, such as most elements' outer s, or in no orbital, as between the atoms. Most metals' empty p shells aren't projected on, so their neighbours' counts and shares take in part of that weight.", "These states are calculated without spin–orbit coupling, which would split Hg 5d.", "The remaining notes are on the crystal's structure and ground state.", "r²SCAN can choose the wrong magnetic order, or give one to a crystal that really has none."], "caution": "The crystal's structure or ground state is in some doubt; see the notes after the results.", "structure": {"cell": {"a": 10.521, "b": 10.2, "c": 5.535, "beta": 110.33}, "sites": [["Ag", "4e", 0, 0.096, 0.25], ["Hg", "4e", 0, 0.7196, 0.25], ["Ge", "8f", 0.202, 0.419, 0.2553], ["O", "8f", 0.1211, 0.0818, 0.6381], ["O", "8f", 0.127, 0.2693, 0.1296], ["O", "8f", 0.1422, 0.462, 0.5064]], "relaxed_in": "r²SCAN", "starting_structure": "a calculated one from the Alexandria database"}, "values": {"filled_shells": {"Ag 4d": {"electrons_per_atom": 9.4, "centre_eV": -2.7, "lower_mark_eV": -4.9, "upper_mark_eV": -0.7}, "Hg 5d": {"electrons_per_atom": 9.8, "centre_eV": -5.33, "lower_mark_eV": -6.5, "upper_mark_eV": -2.9}, "Ge 4s": {"electrons_per_atom": 0.5, "centre_eV": -8.06, "lower_mark_eV": -9.3, "upper_mark_eV": -4.6}, "Ge 4p": {"electrons_per_atom": 1.0, "centre_eV": -4.86, "lower_mark_eV": -6.9, "upper_mark_eV": -2.2}, "O 2p": {"electrons_per_atom": 5.0, "centre_eV": -3.23, "lower_mark_eV": -6.6, "upper_mark_eV": -1.1}}, "shares_within_0.3_eV_of_the_valence_band_top_percent": {"O 2p": 58, "Ag 4d": 35, "Hg 5d": 1, "Ge 4p": 1, "the rest": 4}, "shares_within_0.3_eV_of_the_conduction_band_bottom_percent": {"Ag 4d": 46, "O 2p": 45, "Ge 4p": 2, "Ge 4s": 1, "the rest": 7}, "shares_of_the_highest_filled_state_percent": {"O 2p": 61, "Ag 4d": 33, "Ge 4p": 2, "Hg 5d": 1, "the rest": 4}, "shares_of_the_lowest_empty_state_percent": {"Ag 4d": 45, "O 2p": 43, "Ge 4p": 2, "Ge 4s": 1, "Hg 5d": 1, "the rest": 8}}, "ground_state": {"method": "r²SCAN", "program": "our DFT code", "energy_above_hull_meV_per_atom": 53, "magnetic_order": "antiferromagnetic"}, "notes_on_the_results": {"notes": ["The remaining notes are on the crystal's structure and ground state.", "Without a U, the gap in r²SCAN of a compound with moments on an open d shell can be several times too narrow."]}, "run_times": {"this_property": ["Our DFT code, r²SCAN single point with density of states (20 atoms, 96 k-points, 704-point k-mesh for the density of states, spin-polarised): 4.2 min on 16 vCPUs (Intel Xeon)."]}}